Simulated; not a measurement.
{"formula": "SnNb3Se6", "space_group": "P6_3/mcm", "property": "band gap", "method": {"name": "HSE06, without phonons or spin–orbit coupling, but for the values that name the coupling", "program": "dft", "known_error": "In our tests HSE06 closed several narrow gaps, of up to 0.3 eV, and an optical one of 0.75 eV. A zero can also be false where the real crystal has a lower symmetry."}, "notes": ["The calculation keeps the crystal's symmetry, so it could miss a gap that needs orbitals or charges to order, or atoms to pair."], "values": {"band_gap_eV": 0.0, "band_gap_with_spin_orbit_eV": 0.0}, "structure": {"cell": {"a": 6.071, "c": 15.076}, "sites": [["Sn", "2b", 0, 0, 0], ["Nb", "2a", 0, 0, 0.25], ["Nb", "4c", "1/3", "2/3", 0.25], ["Se", "12k", 0.3364, 0, 0.1404]], "relaxed_in": "r²SCAN", "starting_structure": "a guess, made by putting other elements into another crystal's structure, and relaxing or resizing it with learned potentials"}, "ground_state": {"method": "r²SCAN", "program": "dft", "energy_above_hull_meV_per_atom": 0, "band_gap_eV": 0.0, "band_gap_with_spin_orbit_eV": 0.0, "magnetic_order": "none"}, "notes_on_the_results": {"notes": ["When HSE06 is made self-consistent with spin–orbit coupling, there is still no gap."]}, "run_times": {"this_property": ["HSE06 single point with band energies (20 atoms, 50 k-points, bands at 5 k-points): 91 s on 32 vCPUs (Intel Xeon).", "HSE06 single point (20 atoms, 50 k-points): 56 s on 16 vCPUs (Intel Xeon).", "r²SCAN+SOC single point with band energies (20 atoms, 108 k-points, with a search for the band edges over many further k-points): 70 s on 16 vCPUs (Intel Xeon).", "HSE06+SOC single point with band energies (20 atoms, 50 k-points, bands at 2 k-points): 41 min on 8 vCPUs (Intel Xeon).", "Together these used 6.8 vCPU-hours."]}}